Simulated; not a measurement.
{"subject": "A step of wet etching: the Ge–Si bond of Ge(OH)₂F–SiH₃, attacked in water by HO₂⁻, as an oxidant, with 3 further water molecules", "context": "The cluster is a free molecule that stands for one site of SiGe, with no lattice to hold it. The etchant is met in the SC-1 clean. Clusters and etchants are crossed systematically, so this needn't be a workable etch, and one step's rate isn't a film's etch rate.", "cluster_smiles": "[OH][Ge:1]([OH])([F])[SiH3:2]", "etchant_smiles": "[O-:3][OH:4]", "numbered_atoms": "1 is the centre, 2 leaves it, and 3 or an atom like it attacks, and parts from 4. Protons on N, O, S and halogens are free to move, so the names are of the starting forms.", "total_charge": -1, "method": {"search": "A learned potential (OrbMol-v2), with a correction for the solvent that we fitted to DFT, searched at random for the complexes, intermediates and saddles, with protons passing directly or by way of the other molecules. It kept only paths on which the named etchant breaks the named bond, though a water may bind the centre too, and which leave the cluster's other bonds whole. So an attack by another of the molecules, on another bond or on a capping group may be faster. Most of that search ran on a quicker network that we taught to copy the potential, which then refined the lowest. A further search sought only a 1,2-shift, in which the oxidant's O binds one end of the bond, and the other end moves on to it as the oxidant splits. All structures are closed shells, so no path by way of radicals, or of the solid's own electrons and holes, was searched.", "structures_and_vibrations": "B3LYP-D4 in PySCF, in a C-PCM continuum of water with SMD's radii (but at least 2 Å for metals), then converged the lowest candidates, followed each saddle downhill to both its ends by relaxations in short steps, and gave the vibrations, by differences of its forces. Its basis is def2-SVP on H to F, and def2-TZVP on heavier atoms without the main groups' f functions, with diffuse functions on N, chalcogens and halogens. Every structure, vibration and energy here is from DFT or beyond. ", "energies": "Final energies are single points by PySCF, in the def2-TZVPD basis with density fitting, in SMD's continuum of water at 25 °C, with SMD18's radii for Br and I and at least 2 Å for each metal. Elements past Kr have def2's scalar-relativistic core potentials, and there is no other relativity, no spin–orbit coupling and no counterpoise correction. The second continuum is C-PCM, with 1.2 times the van der Waals radii (1.32 Å for H, and at least 2.4 Å for metals) and no surface tensions. The values in a vacuum are on the same structures. There most ions with two or more negative charges don't bind their last electrons, which only the basis holds in. CCSD(T) is a composite estimate of its basis limit in a vacuum, with ωB97M-V's solvation energy added: Hartree–Fock in quadruple zeta, MP2's correlation extrapolated from triple and quadruple zeta (both by PySCF), and Psi4's DLPNO-CCSD(T) less its local MP2 in triple zeta, with its normal cut-offs, but for a tight one on pairs and looser ones on triples. The bases are jun-cc-pV(n+d)Z for H, B to F and Al to Cl, cc-pwCVnZ for the d block, and aug-cc-pwCVnZ less its highest diffuse shell for the heavier p block, with core potentials from Cu on. The d block's outer cores and the heavier p block's d shells are correlated, and other cores are frozen. On 14 small reactions of ours, the local approximation was 0.014 eV (0.6% of their mean size) from canonical CCSD(T) on average, and at most 0.04 eV (3%), and bound every complex a little too weakly.", "charges_and_bond_orders": "Charges, Wiberg's bond orders (both in intrinsic atomic orbitals) and frontier levels are ωB97M-V's in SMD. Atoms are numbered by their lines in that point's own structure, and angles are in degrees.", "free_energies": "A free energy adds to each method's energy the zero-point and thermal terms of a rigid rotor and harmonic oscillator, with Grimme's free-rotor entropy for soft modes, at 1 mol/L. Each state is the lowest arrangement that was found for it, with no symmetry number or entropy of conformers, so values are for one bond. Changes of conformer and of hydrogen bonds, the moves of protons away from an intermediate's centre or within the reactants' and products' complexes, and a metal's uptake of water are all taken to be fast.", "barriers_and_rates": "The barrier is the largest rise in free energy along the path, from the separate reactants, their complex, or any intermediate that is reached before that rise's top. B3LYP-D4, with estimated thermal terms, judges which minima off the path are so reached. But where such a minimum seemed deep enough to raise the barrier, and its way in lay within about 30 kJ/mol of that top, ωB97M-V at 25 °C settles it for all methods. Every method's barrier is along the path that is lowest by ωB97M-V, which needn't be its own lowest. Rates are Eyring's, with no tunnelling or recrossing. The continuum is that of pure water at 25 °C at every temperature, which is a rough stand-in for a hot or concentrated bath, and its own entropy is counted in the energy. Bringing molecules together costs a gas's entropy here, so a barrier from the separate reactants probably grows too fast with temperature, by roughly 15 kJ/mol in 100 K, and these rates give no reliable activation energy."}, "known_errors": "These calculations missed their check against measurements, in every method. On 31 measured rates of molecules in water, ωB97M-V's barriers are 13 kJ/mol (17%) off on average, which is over a hundredfold in rate. It orders 49 of 53 clearly different pairs of molecules' rates rightly, but its differences are about as far off as the measured ones are large. Against 19 etch rates of Si, Ge and their compounds, each taken as one site's barrier, it's 27 kJ/mol (30%) off, and orders only 16 of 21 clear pairs rightly, so it doesn't predict selectivities. Its 22 activation energies are 30 kJ/mol (51%) too low on average. No molecule tested an oxidation, fluoride's attack on Si, or any bond of Si or Ge but Si–O, and nothing tested HfO₂, ZrO₂, a low-k film or any III–V compound but AlN. For bonds of Ge, ωB97M-V rightly makes SiGe slower than Si in TMAH, but with a barrier 40 kJ/mol (46%) too high. That of Ge in H₂O₂ is 57 (83%) too high, which wrongly makes it slower than Si there, though it really etches far faster. In our oxidations by peroxides, ωB97M-V is on average 14 kJ/mol (about 12% of the barrier) above CCSD(T) at 100 highest saddles whose O–O is over 1.7 Å, by up to 49, but on average level with it at 292 shorter ones. So a barrier with a long O–O is probably too high, and its choice between two mechanisms with unlike O–O lengths is unreliable. The products' complex is the lowest oxidised form that was found, which may lie further steps beyond the last saddle. In our own tests, three new searches in place of the one, with an earlier and less thorough way of following them up, moved 102 barriers by 4 kJ/mol (6%) on average, 13 of them by over 10, and by at most 26. Converging and vibrating the structures again in a triple-zeta basis on every atom moved 21 smaller cases' barriers by 1.2 kJ/mol (1.4%) on average, and by at most 4. The forces leave out the grid's response. Adding it, on a finer grid, moved 34 structures' free energies by 0.3 kJ/mol on average (0.4% of a typical barrier), and by at most 3.", "separate_reactants": {"about": "The zero of every level is the cluster alone at 1 mol/L, and the etchant together with its waters at 1 mol/L, each in the continuum. The etchant's waters are arranged as in a further search, for forms with fewer hydrogen bonds, whose softer vibrations lower the free energy. ", "cluster": {"centre": "Ge2", "centre's_charge": 1.39, "centre's_neighbours": [{"atoms": "Ge2–Si5", "group": "SiH₃, which leaves", "length_ang": 2.399, "bond_order": 0.9, "charge": 0.44}, {"atoms": "Ge2–O1", "group": "OH", "length_ang": 1.786, "bond_order": 0.79, "charge": -0.87, "hydrogen_bonds_accepted": 0, "angle_from_the_leaving_atom": 120}, {"atoms": "Ge2–O3", "group": "OH", "length_ang": 1.786, "bond_order": 0.79, "charge": -0.87, "hydrogen_bonds_accepted": 0, "angle_from_the_leaving_atom": 120}, {"atoms": "Ge2–F4", "group": "F", "length_ang": 1.798, "bond_order": 0.58, "charge": -0.6, "hydrogen_bonds_accepted": 0, "angle_from_the_leaving_atom": 108}], "highest_filled_eV": -10.649, "lowest_empty_eV": 0.698}, "etchant_with_its_waters": {"molecules": "HO₂⁻ + 3 H₂O", "highest_filled_eV": -8.871, "imaginary_modes_counted_as_real_per_cm": ["54i"]}}, "mechanism": "oxidation in several steps", "lowest_path_found": [{"point": "the reactants' complex", "molecules": "GeSiH₄O₂F⁻ + H₂O₂ + 3 H₂O", "free_energy_at_25_C_kJ_per_mol": {"ωB97M-V": 5.8, "PBE0-D3(BJ)": 0.0, "r²SCAN-D4": -3.5, "LC-ωPBE-D3(BJ)": 7.3, "ωB97M-V in C-PCM": -6.9}, "energy_without_thermal_terms_by_ωB97M-V_kJ_per_mol": -67.3, "centre": "Ge2", "centre's_charge": 1.33, "centre's_neighbours": [{"atoms": "Ge2–Si5", "group": "SiH₃, which leaves", "length_ang": 2.392, "bond_order": 0.91, "charge": 0.41}, {"atoms": "Ge2–O1", "group": "O", "length_ang": 1.738, "bond_order": 0.96, "charge": -0.96, "hydrogen_bonds_accepted": 3, "angle_from_the_leaving_atom": 120}, {"atoms": "Ge2–O3", "group": "OH", "length_ang": 1.803, "bond_order": 0.76, "charge": -0.91, "hydrogen_bonds_accepted": 0, "angle_from_the_leaving_atom": 112}, {"atoms": "Ge2–F4", "group": "F", "length_ang": 1.82, "bond_order": 0.55, "charge": -0.62, "hydrogen_bonds_accepted": 0, "angle_from_the_leaving_atom": 106}]}, {"point": "held point 1", "what": "No clearly lower saddle was found for this part, in which Ge2–O7 forms. So B3LYP-D4 held that bond at a series of lengths, and relaxed each structure from its neighbour, starting from an arrangement that the learned potential had searched for. This is that scan's highest point.", "scan's_lengths_ang": [2.0, 2.14, 2.29, 2.45, 2.62, 2.78, 2.94, 3.1, 3.26, 3.42, 3.58], "scan's_B3LYP-D4_energies_above_a_minimum_with_the_bond_whole_kJ_per_mol": [16.3, 15.0, 18.5, 22.3, 24.9, 26.9, 28.2, 29.4, 30.7, 31.2, 31.2], "free_energy_at_25_C_kJ_per_mol": {"ωB97M-V": 27.0, "PBE0-D3(BJ)": 21.7, "r²SCAN-D4": 16.0, "LC-ωPBE-D3(BJ)": 29.5, "ωB97M-V in C-PCM": 19.2}, "energy_without_thermal_terms_by_ωB97M-V_kJ_per_mol": -51.9, "centre": "Ge2", "centre's_charge": 1.38, "centre's_neighbours": [{"atoms": "Ge2–Si5", "group": "SiH₃, which leaves", "length_ang": 2.398, "bond_order": 0.9, "charge": 0.41}, {"atoms": "Ge2–O1", "group": "OH", "length_ang": 1.776, "bond_order": 0.81, "charge": -0.9, "hydrogen_bonds_accepted": 0, "angle_from_the_leaving_atom": 119}, {"atoms": "Ge2–O3", "group": "OH", "length_ang": 1.79, "bond_order": 0.77, "charge": -0.86, "hydrogen_bonds_accepted": 1, "angle_from_the_leaving_atom": 119}, {"atoms": "Ge2–F4", "group": "F", "length_ang": 1.798, "bond_order": 0.59, "charge": -0.6, "hydrogen_bonds_accepted": 0, "angle_from_the_leaving_atom": 108}, {"atoms": "Ge2–O7", "group": "O(O)", "length_ang": 3.58, "bond_order": 0, "charge": -0.6, "hydrogen_bonds_accepted": 2, "angle_from_the_leaving_atom": 80}]}, {"point": "intermediate 1", "what": "an adduct", "molecules": "GeSiH₆O₄F⁻ + 3 H₂O", "free_energy_at_25_C_kJ_per_mol": {"ωB97M-V": -14.3, "PBE0-D3(BJ)": -9.4, "r²SCAN-D4": -19.6, "LC-ωPBE-D3(BJ)": -6.1, "ωB97M-V in C-PCM": -27.0}, "energy_without_thermal_terms_by_ωB97M-V_kJ_per_mol": -96.0, "centre": "Ge2", "centre's_charge": 1.34, "centre's_neighbours": [{"atoms": "Ge2–Si5", "group": "SiH₃, which leaves", "length_ang": 2.395, "bond_order": 0.89, "charge": 0.39}, {"atoms": "Ge2–O1", "group": "OH", "length_ang": 1.814, "bond_order": 0.74, "charge": -0.89, "hydrogen_bonds_accepted": 0, "angle_from_the_leaving_atom": 129}, {"atoms": "Ge2–O3", "group": "OH", "length_ang": 1.844, "bond_order": 0.65, "charge": -0.82, "hydrogen_bonds_accepted": 2, "angle_from_the_leaving_atom": 120}, {"atoms": "Ge2–F4", "group": "F", "length_ang": 1.909, "bond_order": 0.44, "charge": -0.68, "hydrogen_bonds_accepted": 0, "angle_from_the_leaving_atom": 91}, {"atoms": "Ge2–O7", "group": "O(O)", "length_ang": 1.982, "bond_order": 0.49, "charge": -0.54, "hydrogen_bonds_accepted": 1, "angle_from_the_leaving_atom": 90}]}, {"point": "saddle 1", "what": "Between the two ends of its descents, Si5–O6 forms and Ge2–O6 breaks.", "unstable_mode_per_cm": "80i", "that_mode_mostly_changes": ["Si5–O6"], "free_energy_at_25_C_kJ_per_mol": {"ωB97M-V": 25.3, "PBE0-D3(BJ)": 25.8, "r²SCAN-D4": 19.0, "LC-ωPBE-D3(BJ)": 33.7, "ωB97M-V in C-PCM": 9.8}, "energy_without_thermal_terms_by_ωB97M-V_kJ_per_mol": -57.5, "centre": "Ge2", "centre's_charge": 1.33, "centre's_neighbours": [{"atoms": "Ge2–Si5", "group": "SiH₃(O), which leaves", "length_ang": 2.371, "bond_order": 0.91, "charge": 0.48}, {"atoms": "Ge2–O1", "group": "OH", "length_ang": 1.801, "bond_order": 0.76, "charge": -0.87, "hydrogen_bonds_accepted": 1, "angle_from_the_leaving_atom": 113}, {"atoms": "Ge2–O3", "group": "OH", "length_ang": 1.796, "bond_order": 0.78, "charge": -0.9, "hydrogen_bonds_accepted": 0, "angle_from_the_leaving_atom": 121}, {"atoms": "Ge2–F4", "group": "F", "length_ang": 1.817, "bond_order": 0.55, "charge": -0.62, "hydrogen_bonds_accepted": 0, "angle_from_the_leaving_atom": 114}, {"atoms": "Ge2–O6", "group": "O(O)(Si)", "length_ang": 2.689, "bond_order": 0.12, "charge": -0.59, "hydrogen_bonds_accepted": 1, "angle_from_the_leaving_atom": 57}], "other_changing_bonds": [{"atoms": "Si5–O6", "length_ang": 2.448, "bond_order": 0.12}]}, {"point": "intermediate 2", "what": "an intermediate with the bond whole", "molecules": "GeSiH₆O₄F⁻ + 3 H₂O", "free_energy_at_25_C_kJ_per_mol": {"ωB97M-V": 1.3, "PBE0-D3(BJ)": 8.0, "r²SCAN-D4": -5.0, "LC-ωPBE-D3(BJ)": 29.8, "ωB97M-V in C-PCM": -9.4}, "energy_without_thermal_terms_by_ωB97M-V_kJ_per_mol": -77.1, "centre": "Ge2", "centre's_charge": 1.08, "centre's_neighbours": [{"atoms": "Ge2–Si5", "group": "SiH₃(O), which leaves", "length_ang": 2.765, "bond_order": 0.42, "charge": 0.81}, {"atoms": "Ge2–O1", "group": "OH", "length_ang": 1.853, "bond_order": 0.7, "charge": -0.94, "hydrogen_bonds_accepted": 0, "angle_from_the_leaving_atom": 121}, {"atoms": "Ge2–O3", "group": "OH", "length_ang": 1.86, "bond_order": 0.69, "charge": -0.94, "hydrogen_bonds_accepted": 0, "angle_from_the_leaving_atom": 126}, {"atoms": "Ge2–F4", "group": "F", "length_ang": 1.845, "bond_order": 0.55, "charge": -0.64, "hydrogen_bonds_accepted": 0, "angle_from_the_leaving_atom": 114}]}, {"point": "saddle 2", "what": "Between the two ends of its descents, Ge2–O6 forms, Ge2–Si5 breaks, O6–O7 breaks and H22 moves from O10 to O7.", "unstable_mode_per_cm": "322i", "that_mode_mostly_changes": ["O6–O7", "Ge2–O6"], "free_energy_at_25_C_kJ_per_mol": {"ωB97M-V": 11.8, "PBE0-D3(BJ)": 9.9, "r²SCAN-D4": -15.5, "LC-ωPBE-D3(BJ)": 45.5, "ωB97M-V in C-PCM": 0.2}, "energy_without_thermal_terms_by_ωB97M-V_kJ_per_mol": -58.2, "centre": "Ge2", "centre's_charge": 1.1, "centre's_neighbours": [{"atoms": "Ge2–Si5", "group": "SiH₃(O), which leaves", "length_ang": 2.797, "bond_order": 0.35, "charge": 0.83}, {"atoms": "Ge2–O1", "group": "OH", "length_ang": 1.845, "bond_order": 0.72, "charge": -0.91, "hydrogen_bonds_accepted": 0, "angle_from_the_leaving_atom": 128}, {"atoms": "Ge2–O3", "group": "OH", "length_ang": 1.829, "bond_order": 0.74, "charge": -0.93, "hydrogen_bonds_accepted": 0, "angle_from_the_leaving_atom": 122}, {"atoms": "Ge2–F4", "group": "F", "length_ang": 1.871, "bond_order": 0.5, "charge": -0.66, "hydrogen_bonds_accepted": 0, "angle_from_the_leaving_atom": 112}, {"atoms": "Ge2–O6", "group": "O(O)(Si)", "length_ang": 2.484, "bond_order": 0.21, "charge": -0.57, "hydrogen_bonds_accepted": 0, "angle_from_the_leaving_atom": 38}], "other_changing_bonds": [{"atoms": "O6–O7", "length_ang": 1.603, "bond_order": 0.83}]}, {"point": "the products' complex", "molecules": "GeSiH₆O₄F⁻ + 3 H₂O", "free_energy_at_25_C_kJ_per_mol": {"ωB97M-V": -477.4, "PBE0-D3(BJ)": -452.0, "r²SCAN-D4": -471.8, "LC-ωPBE-D3(BJ)": -466.6, "ωB97M-V in C-PCM": -490.8}, "energy_without_thermal_terms_by_ωB97M-V_kJ_per_mol": -566.9, "centre": "Ge2", "centre's_charge": 1.75, "centre's_neighbours": [{"atoms": "Ge2–Si5", "group": "SiH₃(O), which leaves", "length_ang": 3.208, "bond_order": 0, "charge": 1.02}, {"atoms": "Ge2–O1", "group": "OH", "length_ang": 1.815, "bond_order": 0.69, "charge": -0.86, "hydrogen_bonds_accepted": 1}, {"atoms": "Ge2–O3", "group": "OH", "length_ang": 1.805, "bond_order": 0.72, "charge": -0.88, "hydrogen_bonds_accepted": 0}, {"atoms": "Ge2–F4", "group": "F", "length_ang": 1.878, "bond_order": 0.47, "charge": -0.66, "hydrogen_bonds_accepted": 0}, {"atoms": "Ge2–O6", "group": "OH", "length_ang": 1.814, "bond_order": 0.69, "charge": -0.85, "hydrogen_bonds_accepted": 1}, {"atoms": "Ge2–O7", "group": "O(Si)", "length_ang": 1.872, "bond_order": 0.56, "charge": -1.0, "hydrogen_bonds_accepted": 1}]}], "another_path": {"mechanism": "oxidation in several steps", "points": ["the reactants' complex", "held point 1", "intermediate 1", "saddle 1", "intermediate 2", {"point": "saddle 3", "what": "Between the two ends of its descents, Ge2–Si5 breaks.", "unstable_mode_per_cm": "112i", "that_mode_mostly_changes": ["Ge2–Si5"], "free_energy_at_25_C_kJ_per_mol": {"ωB97M-V": 9.5, "PBE0-D3(BJ)": 13.7, "r²SCAN-D4": 3.7, "LC-ωPBE-D3(BJ)": 30.6, "ωB97M-V in C-PCM": -3.5}, "energy_without_thermal_terms_by_ωB97M-V_kJ_per_mol": -76.9, "centre": "Ge2", "centre's_charge": 1.14, "centre's_neighbours": [{"atoms": "Ge2–Si5", "group": "SiH₃(O), which leaves", "length_ang": 2.587, "bond_order": 0.63, "charge": 0.71}, {"atoms": "Ge2–O1", "group": "OH", "length_ang": 1.858, "bond_order": 0.68, "charge": -0.88, "hydrogen_bonds_accepted": 1, "angle_from_the_leaving_atom": 134}, {"atoms": "Ge2–O3", "group": "OH", "length_ang": 1.827, "bond_order": 0.74, "charge": -0.92, "hydrogen_bonds_accepted": 0, "angle_from_the_leaving_atom": 117}, {"atoms": "Ge2–F4", "group": "F", "length_ang": 1.835, "bond_order": 0.56, "charge": -0.63, "hydrogen_bonds_accepted": 0, "angle_from_the_leaving_atom": 108}]}, {"point": "intermediate 3", "what": "an intermediate with the bond broken and nothing in its place", "molecules": "GeH₂O₂F⁻ + SiH₄O₂ + 3 H₂O", "free_energy_at_25_C_kJ_per_mol": {"ωB97M-V": -67.6, "PBE0-D3(BJ)": -49.2, "r²SCAN-D4": -58.7, "LC-ωPBE-D3(BJ)": -30.6, "ωB97M-V in C-PCM": -84.1}, "energy_without_thermal_terms_by_ωB97M-V_kJ_per_mol": -151.5, "centre": "Ge2", "centre's_charge": 0.84, "centre's_neighbours": [{"atoms": "Ge2–Si5", "group": "SiH₃(O), which leaves", "length_ang": 5.076, "bond_order": 0, "charge": 1.01}, {"atoms": "Ge2–O1", "group": "OH", "length_ang": 1.897, "bond_order": 0.69, "charge": -0.87, "hydrogen_bonds_accepted": 1, "angle_from_the_leaving_atom": 109}, {"atoms": "Ge2–O3", "group": "OH", "length_ang": 1.897, "bond_order": 0.69, "charge": -0.86, "hydrogen_bonds_accepted": 1, "angle_from_the_leaving_atom": 46}, {"atoms": "Ge2–F4", "group": "F", "length_ang": 1.937, "bond_order": 0.49, "charge": -0.62, "hydrogen_bonds_accepted": 1, "angle_from_the_leaving_atom": 53}]}, {"point": "saddle 4", "what": "Between the two ends of its descents, Ge2–O6 forms and O6–O7 breaks.", "unstable_mode_per_cm": "438i", "that_mode_mostly_changes": ["O6–O7", "Ge2–O6"], "free_energy_at_25_C_kJ_per_mol": {"ωB97M-V": 6.8, "PBE0-D3(BJ)": 3.2, "r²SCAN-D4": -35.5, "LC-ωPBE-D3(BJ)": 54.0, "ωB97M-V in C-PCM": -12.1}, "energy_without_thermal_terms_by_ωB97M-V_kJ_per_mol": -72.9, "centre": "Ge2", "centre's_charge": 1.07, "centre's_neighbours": [{"atoms": "Ge2–Si5", "group": "SiH₃(O), which leaves", "length_ang": 3.04, "bond_order": 0.18, "charge": 0.92}, {"atoms": "Ge2–O1", "group": "OH", "length_ang": 1.857, "bond_order": 0.7, "charge": -0.87, "hydrogen_bonds_accepted": 1, "angle_from_the_leaving_atom": 115}, {"atoms": "Ge2–O3", "group": "OH", "length_ang": 1.873, "bond_order": 0.67, "charge": -0.87, "hydrogen_bonds_accepted": 1, "angle_from_the_leaving_atom": 118}, {"atoms": "Ge2–F4", "group": "F", "length_ang": 1.881, "bond_order": 0.51, "charge": -0.65, "hydrogen_bonds_accepted": 0, "angle_from_the_leaving_atom": 129}, {"atoms": "Ge2–O6", "group": "O(O)(Si)", "length_ang": 2.284, "bond_order": 0.33, "charge": -0.58, "hydrogen_bonds_accepted": 0, "angle_from_the_leaving_atom": 34}], "other_changing_bonds": [{"atoms": "O6–O7", "length_ang": 1.679, "bond_order": 0.75}]}, "the products' complex"], "barrier_at_25_C_kJ_per_mol": {"ωB97M-V": 91.6, "PBE0-D3(BJ)": 70.5, "r²SCAN-D4": 38.6, "LC-ωPBE-D3(BJ)": 105.0, "ωB97M-V in C-PCM": 88.8}}, "other_minima": [{"point": "intermediate 4", "what": "an intermediate with the bond broken and nothing in its place", "molecules": "GeH₂O₂F⁻ + SiH₄O + H₂O₂ + 2 H₂O", "free_energy_at_25_C_kJ_per_mol": {"ωB97M-V": -84.7, "PBE0-D3(BJ)": -67.3, "r²SCAN-D4": -73.0, "LC-ωPBE-D3(BJ)": -51.0, "ωB97M-V in C-PCM": -100.8}, "energy_without_thermal_terms_by_ωB97M-V_kJ_per_mol": -164.9, "centre": "Ge2", "centre's_charge": 0.85, "centre's_neighbours": [{"atoms": "Ge2–Si5", "group": "SiH₃(O), which leaves", "length_ang": 4.359, "bond_order": 0, "charge": 1.03}, {"atoms": "Ge2–O1", "group": "OH", "length_ang": 1.89, "bond_order": 0.7, "charge": -0.85, "hydrogen_bonds_accepted": 1, "angle_from_the_leaving_atom": 57}, {"atoms": "Ge2–O3", "group": "OH", "length_ang": 1.908, "bond_order": 0.68, "charge": -0.85, "hydrogen_bonds_accepted": 1, "angle_from_the_leaving_atom": 146}, {"atoms": "Ge2–F4", "group": "F", "length_ang": 1.942, "bond_order": 0.48, "charge": -0.62, "hydrogen_bonds_accepted": 1, "angle_from_the_leaving_atom": 80}], "imaginary_modes_counted_as_real_per_cm": ["14i"]}, {"point": "intermediate 5", "what": "an intermediate with the bond broken and nothing in its place", "molecules": "GeH₃O₂F + SiH₃O₂⁻ + 3 H₂O", "free_energy_at_25_C_kJ_per_mol": {"ωB97M-V": -18.0, "PBE0-D3(BJ)": 0.8, "r²SCAN-D4": -10.3, "LC-ωPBE-D3(BJ)": 21.0, "ωB97M-V in C-PCM": -29.3}, "energy_without_thermal_terms_by_ωB97M-V_kJ_per_mol": -93.4, "centre": "Ge2", "centre's_charge": 0.91, "centre's_neighbours": [{"atoms": "Ge2–Si5", "group": "SiH₃(O), which leaves", "length_ang": 4.547, "bond_order": 0, "charge": 1.02}, {"atoms": "Ge2–O1", "group": "OH₂", "length_ang": 2.122, "bond_order": 0.42, "charge": -0.7, "hydrogen_bonds_accepted": 0, "angle_from_the_leaving_atom": 109}, {"atoms": "Ge2–O3", "group": "OH", "length_ang": 1.858, "bond_order": 0.76, "charge": -0.86, "hydrogen_bonds_accepted": 1, "angle_from_the_leaving_atom": 57}, {"atoms": "Ge2–F4", "group": "F", "length_ang": 1.86, "bond_order": 0.58, "charge": -0.64, "hydrogen_bonds_accepted": 0, "angle_from_the_leaving_atom": 144}], "imaginary_modes_counted_as_real_per_cm": ["16i"]}], "ways_into_side_wells": [{"from": "intermediate 3", "to": "intermediate 5", "point": "saddle 5", "what": "Between the two ends of its descents, H12 moves from O7 to O1.", "unstable_mode_per_cm": "108i", "that_mode_mostly_changes": ["O7–H12"], "free_energy_at_25_C_kJ_per_mol": {"ωB97M-V": -14.8, "PBE0-D3(BJ)": 4.2, "r²SCAN-D4": -7.3, "LC-ωPBE-D3(BJ)": 24.8, "ωB97M-V in C-PCM": -26.4}, "energy_without_thermal_terms_by_ωB97M-V_kJ_per_mol": -93.3, "centre": "Ge2", "centre's_charge": 0.92, "centre's_neighbours": [{"atoms": "Ge2–Si5", "group": "SiH₃(O), which leaves", "length_ang": 4.59, "bond_order": 0, "charge": 1.02}, {"atoms": "Ge2–O1", "group": "OH₂", "length_ang": 2.121, "bond_order": 0.42, "charge": -0.7, "hydrogen_bonds_accepted": 0, "angle_from_the_leaving_atom": 93}, {"atoms": "Ge2–O3", "group": "OH", "length_ang": 1.863, "bond_order": 0.75, "charge": -0.86, "hydrogen_bonds_accepted": 1, "angle_from_the_leaving_atom": 57}, {"atoms": "Ge2–F4", "group": "F", "length_ang": 1.858, "bond_order": 0.59, "charge": -0.64, "hydrogen_bonds_accepted": 0, "angle_from_the_leaving_atom": 148}], "other_changing_bonds": [{"atoms": "O7–H12", "length_ang": 2.681, "bond_order": 0}]}, {"from": "intermediate 3", "to": "an intermediate with the bond broken and nothing in its place", "point": "saddle 6", "what": "Between the two ends of its descents, Si5–O8 forms, H12 moves from O7 to O1 and H16 moves from O8 to O7.", "unstable_mode_per_cm": "772i", "that_mode_mostly_changes": ["O7–H16", "O8–H16"], "free_energy_at_25_C_kJ_per_mol": {"ωB97M-V": -10.1, "PBE0-D3(BJ)": 0.0, "r²SCAN-D4": -16.5, "LC-ωPBE-D3(BJ)": 22.1, "ωB97M-V in C-PCM": -26.3}, "energy_without_thermal_terms_by_ωB97M-V_kJ_per_mol": -88.4, "centre": "Ge2", "centre's_charge": 0.91, "centre's_neighbours": [{"atoms": "Ge2–Si5", "group": "SiH₃(O)(O), which leaves", "length_ang": 4.123, "bond_order": 0, "charge": 1.0}, {"atoms": "Ge2–O1", "group": "OH₂", "length_ang": 2.008, "bond_order": 0.53, "charge": -0.72, "hydrogen_bonds_accepted": 0, "angle_from_the_leaving_atom": 78}, {"atoms": "Ge2–O3", "group": "OH", "length_ang": 1.916, "bond_order": 0.66, "charge": -0.82, "hydrogen_bonds_accepted": 2, "angle_from_the_leaving_atom": 66}, {"atoms": "Ge2–F4", "group": "F", "length_ang": 1.867, "bond_order": 0.58, "charge": -0.64, "hydrogen_bonds_accepted": 0, "angle_from_the_leaving_atom": 156}], "other_changing_bonds": [{"atoms": "O1–H12", "length_ang": 1.053, "bond_order": 0.61}, {"atoms": "Si5–O8", "length_ang": 1.954, "bond_order": 0.37}, {"atoms": "O7–H12", "length_ang": 1.464, "bond_order": 0.23}, {"atoms": "O7–H16", "length_ang": 1.249, "bond_order": 0.39}, {"atoms": "O8–H16", "length_ang": 1.165, "bond_order": 0.47}]}, {"from": "an intermediate with the bond broken and nothing in its place", "to": "intermediate 4", "point": "saddle 7", "what": "Between the two ends of its descents, Si5–O6 breaks and H12 moves from O1 to O6.", "unstable_mode_per_cm": "579i", "that_mode_mostly_changes": ["O6–H12", "O1–H12"], "free_energy_at_25_C_kJ_per_mol": {"ωB97M-V": -40.4, "PBE0-D3(BJ)": -20.5, "r²SCAN-D4": -33.3, "LC-ωPBE-D3(BJ)": -5.9, "ωB97M-V in C-PCM": -58.4}, "energy_without_thermal_terms_by_ωB97M-V_kJ_per_mol": -118.2, "centre": "Ge2", "centre's_charge": 0.86, "centre's_neighbours": [{"atoms": "Ge2–Si5", "group": "SiH₃(O)(O), which leaves", "length_ang": 4.517, "bond_order": 0, "charge": 1.03}, {"atoms": "Ge2–O1", "group": "OH", "length_ang": 1.981, "bond_order": 0.57, "charge": -0.77, "hydrogen_bonds_accepted": 1, "angle_from_the_leaving_atom": 59}, {"atoms": "Ge2–O3", "group": "OH", "length_ang": 1.893, "bond_order": 0.71, "charge": -0.88, "hydrogen_bonds_accepted": 1, "angle_from_the_leaving_atom": 104}, {"atoms": "Ge2–F4", "group": "F", "length_ang": 1.884, "bond_order": 0.56, "charge": -0.65, "hydrogen_bonds_accepted": 0, "angle_from_the_leaving_atom": 145}], "other_changing_bonds": [{"atoms": "O1–H12", "length_ang": 1.211, "bond_order": 0.42}, {"atoms": "Si5–O6", "length_ang": 2.041, "bond_order": 0.3}, {"atoms": "O6–H12", "length_ang": 1.207, "bond_order": 0.42}]}], "net_reaction": {"about": "That bond's reaction with the neutral reagent, between separate molecules in the continuum with no explicit water, each at 1 mol/L but for water, which is pure. The path's own products may differ from these, as by taking up water. Against eight measured equilibria, ωB97M-V's net reactions are 28 kJ/mol (109%) too favourable for the four in which HF replaces a borate's OH, and 6 (47%) off on average for the rest.", "smiles": "OO + [OH][Ge]([OH])([F])[SiH3] >> O + [OH][Ge]([OH])([F])[O][SiH3]", "free_energy_at_25_C_kJ_per_mol": {"ωB97M-V": -431.0, "PBE0-D3(BJ)": -412.2, "r²SCAN-D4": -423.6, "LC-ωPBE-D3(BJ)": -428.2, "CCSD(T)": -441.6, "ωB97M-V in C-PCM": -433.4}, "energy_without_thermal_terms_by_ωB97M-V_kJ_per_mol": -443.6}, "other_saddles_or_held_points": {"about": "These are the structures' own B3LYP-D4 energies, with no thermal terms, above the reactants' complex. None is on the paths above.", "list": [{"between": ["the products' complex", "intermediate 4"], "is_a_saddle": true, "energy_kJ_per_mol": -22.4, "changing_bonds_ang": ["Ge–O 2.34", "O–O 1.67"]}, {"between": ["the products' complex", "intermediate 3"], "is_a_saddle": true, "energy_kJ_per_mol": -0.3, "changing_bonds_ang": ["Ge–O 2.52", "O–O 1.59"]}, {"between": ["the products' complex", "intermediate 1"], "is_a_saddle": true, "energy_kJ_per_mol": 38.3, "changing_bonds_ang": ["Ge–Si 2.46", "Ge–O 2.08", "Si–O 2.05", "O–O 1.51", "O–H 1.81"]}]}, "starts_in_the_search": 14245, "doubts": ["Some of these results are doubtful; see the notes after them."], "series": ["Ge–SiH₃, with OH or F on the centre, in which what changes is the number of F groups on the centre", "Ge(OH)₂F–SiH₃ with each etchant"], "structures_ang": {"the separate cluster": ["O 2.131 -0.605 -0.265", "Ge 0.575 0.256 -0.428", "O 1.147 1.914 -0.097", "F 0.268 0.257 -2.200", "Si -1.381 -0.589 0.675", "H 2.027 -1.571 -0.254", "H 0.423 2.560 -0.043", "H -1.614 -1.950 0.143", "H -1.088 -0.604 2.125", "H -2.489 0.333 0.343"], "the reactants' complex": ["O -0.336 0.333 -0.573", "Ge -0.528 -1.127 0.350", "O 1.082 -1.881 0.648", "F -1.004 -0.594 2.024", "Si -2.165 -2.748 -0.295", "O 2.135 0.743 -1.261", "O 2.824 0.170 -0.127", "O -0.158 2.571 0.822", "O -2.068 0.517 -2.587", "O 2.391 2.139 1.631", "H 1.154 0.576 -1.033", "H 1.789 -1.226 0.432", "H -1.864 -3.190 -1.677", "H -3.498 -2.105 -0.233", "H -2.097 -3.894 0.643", "H 2.731 0.886 0.569", "H -0.821 2.549 1.528", "H -0.289 1.714 0.311", "H -1.701 -0.029 -3.297", "H -1.403 0.444 -1.842", "H 2.388 1.819 2.546", "H 1.439 2.334 1.419"], "held point 1": ["O 0.582 1.492 -2.317", "Ge 1.339 0.392 -1.147", "O 0.554 -1.198 -1.389", "F 2.937 0.170 -1.940", "Si 1.706 1.170 1.092", "O -2.175 -0.807 -0.938", "O -2.002 0.189 0.122", "O -0.994 -1.132 2.074", "O -1.661 2.369 -1.161", "O 0.786 -2.705 0.827", "H -0.269 1.872 -1.950", "H 0.705 -1.804 -0.609", "H 2.151 0.022 1.911", "H 2.762 2.204 1.002", "H 0.438 1.745 1.588", "H 0.139 -2.162 1.359", "H -1.422 -0.598 1.305", "H -1.721 -1.614 2.494", "H -2.417 2.473 -1.756", "H -1.837 1.499 -0.632", "H -1.244 -1.002 -1.195", "H 1.643 -2.574 1.260"], "intermediate 1": ["O 1.676 0.024 -2.316", "Ge 1.307 -0.212 -0.555", "O 0.092 -1.573 -0.291", "F 2.722 -1.492 -0.495", "Si 2.225 0.944 1.332", "O -0.855 1.167 -1.931", "O -0.160 1.116 -0.655", "O -1.957 1.400 1.319", "O -1.105 -1.120 2.227", "O -2.295 -1.098 -1.467", "H 0.941 0.544 -2.692", "H 0.548 -2.430 -0.313", "H 2.548 -0.050 2.385", "H 3.474 1.619 0.896", "H 1.283 1.953 1.871", "H -1.461 -1.428 -1.047", "H -1.295 1.337 0.578", "H -1.659 2.149 1.856", "H -0.675 -1.373 1.383", "H -1.452 -0.221 2.034", "H -1.478 0.395 -1.867", "H -2.421 -1.652 -2.252"], "saddle 1": ["O 1.619 0.473 0.697", "Ge 0.817 1.413 -0.613", "O -0.892 1.712 -0.151", "F 1.405 3.097 -0.266", "Si 1.382 0.639 -2.781", "O 0.222 -1.067 -1.464", "O 1.060 -1.888 -0.593", "O -1.752 -1.324 2.379", "O -1.988 -0.815 -0.259", "O 0.264 0.390 3.039", "H 1.122 0.506 1.560", "H -1.422 0.880 -0.191", "H 2.429 -0.405 -2.746", "H 2.025 1.810 -3.465", "H 0.169 0.357 -3.578", "H 1.388 -1.215 0.050", "H -1.872 -1.214 1.399", "H -1.483 -2.248 2.500", "H -2.731 -1.101 -0.810", "H -1.119 -1.008 -0.792", "H -0.158 1.235 3.255", "H -0.486 -0.227 2.832"], "intermediate 2": ["O -1.005 0.934 2.176", "Ge -1.596 -0.590 1.303", "O -0.765 -1.915 2.310", "F -3.178 -0.675 2.247", "Si -1.906 -0.613 -1.444", "O -0.210 -0.550 -1.066", "O 0.703 -0.379 -2.233", "O 1.708 1.221 1.357", "O 1.771 2.009 -1.266", "O 1.759 -1.535 0.838", "H -0.079 1.122 1.909", "H 0.146 -2.006 1.963", "H -2.659 -1.882 -1.290", "H -1.669 -0.556 -2.941", "H -2.767 0.577 -1.224", "H 0.087 -0.351 -2.996", "H 2.354 1.728 1.870", "H 1.759 1.574 0.433", "H 1.392 1.218 -1.712", "H 1.135 2.720 -1.436", "H 1.158 -1.448 0.075", "H 1.863 -0.601 1.127"], "saddle 2": ["O -0.429 2.363 -2.776", "Ge 0.121 1.981 -1.058", "O 1.591 1.038 -1.600", "F 0.969 3.611 -0.705", "Si -1.459 1.136 1.090", "O -1.544 0.261 -0.395", "O -2.517 -1.013 -0.345", "O 1.018 -1.893 1.579", "O 2.820 -0.067 0.646", "O -0.411 -2.754 -0.582", "H -1.332 2.718 -2.777", "H 2.043 0.631 -0.824", "H -0.199 1.108 1.870", "H -2.073 2.486 1.136", "H -2.401 0.268 1.878", "H -2.824 -1.004 0.583", "H 0.517 -2.241 0.797", "H 1.427 -2.672 1.984", "H 2.205 -0.762 0.995", "H 3.636 -0.542 0.428", "H 0.049 -2.481 -1.390", "H -1.207 -2.170 -0.535"], "the products' complex": ["O 0.168 1.659 -0.584", "Ge 1.158 0.166 -0.297", "O 2.440 -0.320 -1.470", "F 2.415 1.211 0.626", "Si -0.090 -1.629 -2.645", "O 0.914 -0.752 1.249", "O -0.112 -0.880 -1.189", "O -2.486 -0.949 0.273", "O -1.953 1.646 1.277", "O -0.218 0.724 3.274", "H 0.263 0.193 2.592", "H 3.277 0.115 -1.241", "H 0.249 -0.697 -3.752", "H 0.869 -2.764 -2.682", "H -1.453 -2.169 -2.891", "H -1.668 -0.986 -0.270", "H -2.427 -0.061 0.689", "H -1.416 1.406 2.066", "H 0.263 -1.457 1.097", "H 0.663 2.430 -0.263", "H -1.278 1.728 0.568", "H 0.423 1.387 3.572"], "saddle 3": ["O 1.591 0.271 2.279", "Ge 0.502 -1.008 1.484", "O -1.094 -0.321 2.045", "F 0.591 -2.281 2.802", "Si 0.502 -2.215 -0.805", "O 0.780 -0.623 -1.574", "O 1.857 0.179 -1.035", "O -1.850 1.702 0.241", "O 0.857 2.265 0.402", "O -1.422 0.850 -2.289", "H 2.520 0.138 2.032", "H -1.425 0.361 1.421", "H 1.850 -2.840 -0.855", "H -0.294 -2.460 -2.064", "H -0.279 -3.204 0.046", "H 1.400 0.963 -0.623", "H -1.832 1.410 -0.707", "H -2.588 2.324 0.324", "H 1.132 1.770 1.204", "H -0.125 2.192 0.397", "H -0.616 0.317 -2.080", "H -2.058 0.210 -2.645"], "intermediate 3": ["O -0.184 2.764 -1.439", "Ge 1.333 1.749 -1.958", "O 1.636 1.328 -0.133", "F 0.304 0.143 -2.299", "Si 1.404 -2.560 0.723", "O -1.140 -2.490 0.754", "O 0.012 -1.887 1.411", "O 0.010 0.901 1.984", "O -1.846 -0.625 -0.916", "O -2.026 1.821 0.327", "H -0.521 3.279 -2.189", "H -0.119 -0.065 1.919", "H 2.490 -1.876 1.458", "H 1.448 -2.271 -0.726", "H 1.418 -4.021 0.959", "H 2.489 0.879 -0.026", "H -1.409 1.542 1.044", "H 0.634 1.090 1.234", "H -1.427 -1.749 0.116", "H -1.054 -0.398 -1.460", "H -1.413 2.223 -0.342", "H -2.038 0.221 -0.439"], "saddle 4": ["O 0.173 2.092 1.397", "Ge -1.020 1.748 0.015", "O -2.058 0.507 0.959", "F -2.136 3.222 0.357", "Si 0.249 0.875 -2.606", "O 0.517 0.386 -0.986", "O 1.725 -0.781 -1.002", "O -0.080 -2.777 -0.441", "O 1.876 -0.062 1.716", "O -0.516 -1.542 1.949", "H -0.281 2.384 2.204", "H -2.746 0.129 0.388", "H 0.581 2.301 -2.833", "H 1.172 0.054 -3.422", "H -1.132 0.599 -3.066", "H 1.124 -1.559 -0.862", "H -0.278 -2.420 0.465", "H 0.298 -3.656 -0.292", "H 1.963 -0.334 0.774", "H 1.323 0.754 1.665", "H -1.117 -0.823 1.631", "H 0.362 -1.097 1.993"], "intermediate 4": ["O 0.727 1.263 0.440", "Ge -0.915 1.837 1.180", "O -1.279 2.898 -0.362", "F -1.914 0.317 0.499", "Si 1.463 -1.408 2.860", "O 0.357 1.059 -2.409", "O -0.604 2.075 -2.765", "O 0.885 -2.644 -0.799", "O 1.733 -0.969 1.293", "O -1.218 -0.979 -1.682", "H 0.700 1.230 -0.541", "H -2.111 3.390 -0.275", "H 2.157 -0.497 3.808", "H 1.993 -2.782 3.021", "H 0.011 -1.395 3.183", "H 1.350 -0.086 0.963", "H 1.216 -2.090 -0.059", "H 0.123 -2.137 -1.149", "H -0.896 2.425 -1.865", "H -1.993 -1.232 -2.206", "H -1.566 -0.530 -0.869", "H -0.219 0.256 -2.268"], "intermediate 5": ["O 1.754 1.508 -1.294", "Ge 0.026 2.505 -0.573", "O -0.214 1.358 0.870", "F 1.142 3.584 0.450", "Si -3.410 -0.465 -0.335", "O -1.794 -0.711 0.001", "O -1.242 -0.897 -1.371", "O 0.806 -2.361 -0.872", "O 1.776 0.454 2.405", "O 2.617 -0.556 -0.011", "H 1.968 -1.268 -0.264", "H 1.652 1.236 -2.221", "H -3.605 0.735 -1.184", "H -4.008 -1.652 -0.989", "H -4.038 -0.248 0.994", "H 0.527 -3.038 -0.238", "H -0.034 -1.800 -1.067", "H 2.096 0.682 -0.784", "H 1.399 -0.171 3.042", "H -0.806 0.607 0.622", "H 2.393 -0.315 0.920", "H 0.996 0.812 1.896"], "saddle 5": ["O 1.404 1.353 -1.427", "Ge 0.073 2.643 -0.395", "O -0.236 1.444 0.997", "F 1.540 3.363 0.490", "Si -3.323 -0.443 -0.442", "O -1.715 -0.632 -0.044", "O -1.120 -0.830 -1.399", "O 0.886 -2.340 -0.839", "O 1.773 0.435 2.441", "O 2.631 -0.440 -0.022", "H 2.036 -1.204 -0.251", "H 0.894 0.812 -2.057", "H -3.528 0.734 -1.319", "H -3.865 -1.660 -1.090", "H -4.004 -0.221 0.862", "H 0.588 -2.979 -0.175", "H 0.063 -1.762 -1.056", "H 1.914 0.675 -0.848", "H 1.410 -0.263 3.007", "H -0.812 0.702 0.692", "H 2.407 -0.211 0.912", "H 0.985 0.822 1.964"], "saddle 6": ["O 0.996 0.918 -1.281", "Ge 0.227 2.270 -0.012", "O 0.033 0.933 1.347", "F 1.965 2.724 0.497", "Si -2.957 -0.274 -0.640", "O -1.891 -0.201 -2.016", "O -0.611 -0.918 -1.891", "O -1.462 -1.134 0.278", "O 2.113 -0.601 2.092", "O 3.166 -0.335 -0.392", "H 3.274 -1.197 -0.822", "H 0.333 0.158 -1.586", "H -3.757 -1.510 -0.415", "H -2.996 0.701 0.494", "H -3.936 0.474 -1.554", "H -0.838 -1.223 -0.702", "H -0.953 -0.458 0.791", "H 1.830 0.453 -0.963", "H 1.763 -1.485 2.280", "H -0.477 1.291 2.093", "H 2.860 -0.537 0.531", "H 1.316 -0.048 1.870"], "saddle 7": ["O -0.451 1.577 -0.212", "Ge 0.923 1.829 1.193", "O 2.312 1.099 0.136", "F 1.209 3.590 0.588", "Si -2.098 -1.516 1.475", "O -1.543 -0.580 -0.251", "O -0.863 -1.337 -1.279", "O -0.434 -1.723 1.757", "O 1.559 -1.538 -0.082", "O 1.176 1.814 -2.467", "H 1.266 2.658 -2.938", "H -0.995 0.495 -0.220", "H -2.770 -2.477 0.559", "H -2.543 -2.116 2.809", "H -2.700 -0.162 1.643", "H 0.070 -1.412 -0.933", "H -0.249 -2.180 2.591", "H -0.039 1.701 -1.098", "H 1.903 -0.611 -0.015", "H 2.216 1.375 -0.797", "H 1.073 1.148 -3.165", "H 0.974 -1.636 0.705"]}, "notes_on_the_results": {"doubts": ["Another path's highest level is nearly as low, and its barrier differs by over 10 kJ/mol. Which of the two is taken is uncertain."]}, "run_times": ["search by a learned potential (OrbMol-v2) plus a model of solvation, 5 runs (11 to 22 atoms): 71 to 1,372 s each on 16 vCPUs (AMD EPYC).", "convergence of saddles, with the descents to their ends, by B3LYP-D4 in C-PCM water, in PySCF, 13 runs (22 atoms): 208 to 1,377 s each on 8 vCPUs (AMD EPYC, Intel Xeon).", "relaxation of the lowest candidates by B3LYP-D4 in C-PCM water, in PySCF, 9 runs (22 atoms): 38 to 653 s each on 8 vCPUs (AMD EPYC, Intel Xeon).", "search by a learned potential (OrbMol-v2) plus a model of solvation, 2 runs (22 atoms): 258 to 384 s each on 32 vCPUs (AMD EPYC).", "vibrations by B3LYP-D4 in C-PCM water, in PySCF, 19 runs (22 atoms): 431 to 1,044 s each on 16 vCPUs (AMD EPYC, Intel Xeon).", "def2-TZVPD single points in PySCF, in four functionals in SMD water, and in ωB97M-V also in C-PCM and a vacuum, 31 runs (3 to 22 atoms): 18 to 954 s each on 4 vCPUs (AMD EPYC, Intel Xeon).", "relaxed scan of a bond by B3LYP-D4 in C-PCM water, in PySCF (22 atoms): 540 s on 8 vCPUs (AMD EPYC).", "search by a learned potential (OrbMol-v2) plus a model of solvation, 3 runs (3 to 10 atoms): 10 to 65 s each on 4 vCPUs (AMD EPYC).", "relaxation of the lowest candidates by B3LYP-D4 in C-PCM water, in PySCF, 6 runs (3 to 12 atoms): 17 to 158 s each on 4 vCPUs (AMD EPYC, Intel Xeon).", "vibrations by B3LYP-D4 in C-PCM water, in PySCF, 6 runs (3 to 12 atoms): 7 to 219 s each on 4 vCPUs (AMD EPYC).", "search by a learned potential (OrbMol-v2) plus a model of solvation, with no result as it stopped with an error: 42 s on 16 vCPUs (Intel Xeon)."]}